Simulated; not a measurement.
{"formula": "HoAu2", "space_group": "I4/mmm", "property": "relaxed structure and ground state", "method": {"name": "LAK", "program": "VASP 6.6.1", "in_general": "The crystal is relaxed with density functional theory in VASP, a plane-wave PAW code, using LAK, a meta-GGA functional, with spin. DFT starts from a learned potential's guess (PET-MAD or PET-OMat) where that lies near the starting structure, and from the starting structure too where the guess goes far. A few collinear magnetic orders are tried wherever a moment survives, and the relaxation keeps the starting symmetry unless such an order lowers it. All this is at 0 K, for perfectly ordered crystals, without zero-point energy, spin–orbit coupling, a Hubbard U or long-range dispersion forces. VASP gives the energies, forces and stresses, and our own optimiser moves the atoms and the cell, with the stress corrected for the finite cutoff.", "caveats": ["Holding 4f in the core can leave false steps in formation energy against La and Lu, which keep it in the valence. We haven't measured them in LAK. A frozen 4f shell overstates the lanthanides' contraction. In our r²SCAN tests against measured cells, insulators' volumes were typically 2% too large with Pr or Nd and 1 to 2% too small with Dy to Tm, against 0.5% too large with Y, La or Lu.", "Our PAW files hold the 4f electrons of Ho in the core, as those of a trivalent ion, so its 4f moments and levels are left out unless a method treats that shell by name."]}, "notes": ["Ho is calculated as trivalent, with its 4f electrons held in the core, so their moment and levels are left out.", "Holding 4f in the core can leave false steps in formation energy against La and Lu, which keep it in the valence. We haven't measured them in LAK. A frozen 4f shell overstates the lanthanides' contraction. In our r²SCAN tests against measured cells, insulators' volumes were typically 2% too large with Pr or Nd and 1 to 2% too small with Dy to Tm, against 0.5% too large with Y, La or Lu."], "values": {"volume_Å3_per_atom": 21.84, "density_g_per_cm3": 14.16, "formation_energy_eV_per_atom": -0.877, "band_gap_eV": 0.0, "magnetic_order_without_4f_moments": "none"}, "structure": {"cell": {"a": 3.777, "c": 9.188}, "sites": [["Ho", "2a", 0, 0, 0], ["Au", "4e", 0, 0, 0.3376]], "relaxed_in": "LAK", "starting_structure": "a measured one from the Crystallography Open Database", "before_relaxation": {"space_group": "I4/mmm", "cell": {"a": 3.677, "c": 8.94}, "sites": [["Ho", "2a", 0, 0, 0], ["Au", "4e", 0, 0, 0.333]]}}, "measured": ["Measured at an unlisted temperature: a = 3.677 Å and c = 8.940 Å (Atoji, The Journal of Chemical Physics, 1972; COD 1510419). The relaxed volume is 8.4% larger. In the measured cell, the relaxed fractional coordinates put every atom within 0.05 Å of its measured place."], "notes_on_the_results": {"notes": ["Relaxed HoAu₂: space group I4/mmm, 3 atoms in the primitive cell, 21.84 Å³ per atom, 14.16 g/cm³", "Neighbours: Ho has 10 Au (8 at 3.06 and 2 at 3.10 Å). Au has 5 Au (1 at 2.98 and 4 at 3.12 Å) and 5 Ho (4 at 3.06 and 1 at 3.10 Å). The shortest Ho–Ho distance is 3.78 Å.", "Formation energy: −0.877 eV per atom, from hcp Ho (space group P6_3/mmc, with weak ferromagnetic 5d moments in LAK) and fcc Au (space group Fm-3m).", "Magnetism: no moments. No lower state came from starting with parallel spins. Ho's 4f moment is left out, since its 4f electrons are held in the core.", "Band gap (LAK): none, so it is a metal. The density of states at the Fermi level, averaged over about 0.1 eV, is 0.37 per eV per atom."]}, "run_times": {"this_calculation": ["VASP, LAK single point, 3 runs (3 atoms, light settings): from 56 s (400 k-points) to 2.4 min (400 k-points, spin-polarised) on 4 vCPUs (AMD EPYC), summing to 4.3 min.", "The learned potential PET-OMat, finite-difference Hessian to precondition DFT's relaxation, 2 runs (3 atoms): 10 s each on 4 vCPUs (AMD EPYC).", "VASP, LAK relaxation (3 atoms, 400 k-points, 4 steps): 3.9 min on 4 vCPUs (AMD EPYC).", "VASP, LAK relaxation (3 atoms, 1,600 k-points, 3 steps): 2.2 min on 16 vCPUs (Intel Xeon).", "VASP, LAK single point with band energies (3 atoms, 864 k-points, bands at 153 k-points): 3.7 min on 4 vCPUs (AMD EPYC).", "Together these used 85 vCPU-minutes."]}}